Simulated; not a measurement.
{"formula": "SrZrF6", "space_group": "Cmme", "property": "point defect", "of": {"defect": "Tm on Sr's site"}, "method": {"name": "HSE06 supercell at one k-point, with the atoms held where r²SCAN left them after a search in PBEsol, and corrected for its size, with the 4f electrons of Tm held in the core, as many as Tm³⁺ has", "program": "VASP 6.6.1, with our DFT code for the band gap and the permittivities, and pydefect 0.10.1 for the correction", "known_error": "This sort of defect wasn't checked systematically, but donors' levels deeper than 0.1 eV were 0.3 eV from measured ones on average, and anion vacancies' 0.5 eV; any level at which the 4f shell of Tm gains or loses an electron is missing, and so is any charge that needs one."}, "notes": ["Charges from +1 to −1 were calculated, in a supercell of 96 atoms whose images lie 10.7 Å apart. There, at one mean-value k-point, away from Γ, VASP relaxed ten defect structures with PBEsol, and then, with r²SCAN, the best at each charge that the defect held. A relaxation stops, often at its first step in the second functional, once it is predicted to gain under 4 meV more in the first or 8 meV in the second, and that gain is counted. One that runs out of steps may have up to 50 meV left. The size correction (after Kumagai and Oba) uses a static permittivity of 8.4 to 14.4 by axis.", "Only the nearest neighbours are listed, so longer bonds may be left out.", "The remaining notes are on the crystal's structure and ground state.", "The gap of a halide in r²SCAN is typically 25 to 35% too narrow, by our tests."], "caution": "Some of these results are doubtful; see the notes after them.", "structure": {"cell": {"a": 7.55, "b": 10.946, "c": 5.332}, "sites": [["Sr", "4g", 0, 0.25, 0.4531], ["Zr", "4a", 0.25, 0, 0], ["F", "8m", 0, 0.0764, 0.1543], ["F", "16o", 0.1888, 0.1281, 0.7385]], "relaxed_in": "r²SCAN", "starting_structure": "a calculated one from the Materials Project"}, "values": {"host_band_gap_eV": 8.72, "stable_charges": [1, 0], "further_charges_may_be_stable": true, "transition_levels": [{"charges": "+1/0", "above_valence_band_eV": 7.76, "below_conduction_band_eV": 0.96}]}, "ground_state": {"method": "r²SCAN", "program": "our DFT code", "energy_above_hull_meV_per_atom": 0, "magnetic_order": "none"}, "notes_on_the_results": {"notes": ["VASP then ran HSE06 on two of the defect's structures and on the perfect cell, with the atoms held. Those are the states that were stable in r²SCAN or might become so, and the hybrid hasn't tested any other charge. The valence-band top is the perfect cell's highest level, moved by r²SCAN's step from its k-point to the true top, and the gap of 8.7 eV is HSE06's by our DFT code.", "As the Fermi level rises through the gap, the defect's charge goes from +1 to 0. (+1/0) lies 7.76 eV above the valence-band top and 0.96 eV below the conduction-band bottom. No negative state was found to be stable in the gap (but no starting structure put a second electron into the first one's distortion).", "Counting from the valence-band top, the study from r²SCAN's energies, in the same gap, has (+1/0) at 6.62 eV. That study's energy at a charge of 0 isn't plain r²SCAN's, whose self-interaction tends to spread a carrier. The trapped electron's energy is taken from its orbital, as calculated in the same structure without that carrier.", "At a charge of +1, it has 10 F at 2.20 to 3.01 Å, where Sr had 10 F at 2.48 to 2.89 Å. At a charge of 0, with one unpaired electron and 94% of the atoms' spin on one Zr, it has 9 F at 2.14 to 3.01 Å, where Sr had 10 F at 2.48 to 2.89 Å (of which 1 F is now 3.54 Å away), and 2 F atoms have moved 0.7 to 0.8 Å off their sites.", "With self-interaction taken out, the study in r²SCAN traps an electron 2.10 eV from the conduction-band bottom, at a charge of 0. Methods can differ by half an eV or more on such a carrier, even on one structure.", "The 4f electrons of Tm are held in the core, so any band edge, level or trapping that they would bring is left out. At a charge of −1 the extra electrons spread widely from each of the search's usual starting structures that settled in PBEsol, whose conduction band lies too low. So four distorted starting structures were relaxed again at a k-point where that band lies 0.05 eV higher. None gave a settled structure with those electrons localised in the gap. A DX centre isn't ruled out.", "HSE06 often makes so wide a gap too narrow, by a few tenths of an eV or, in the widest, by over 2 eV, so levels may lie further from one edge or both than is given, and one just inside the true gap may be missed."]}, "run_times": {"this_property": ["Our DFT code, r²SCAN single point (16 atoms, 54 k-points): 13 s on 4 vCPUs (Intel Xeon).", "Our DFT code, HSE06 single point with band energies (16 atoms, 36 k-points, bands at 1 k-point): 53 s on 16 vCPUs (Intel Xeon).", "Our DFT code, r²SCAN single point with band energies (16 atoms, 90 k-points, bands at 4 k-points): 15 s on 4 vCPUs (Intel Xeon).", "Our DFT code, r²SCAN DFPT Γ-point phonons, permittivity and Born charges with their ground state (16 atoms, 54 k-points, further k-points of its own for the field's response): 24 s on 16 vCPUs (AMD EPYC).", "pydefect, finite-size charge corrections, 18 runs: 2 to 3 s each on 4 vCPUs, summing to 40 s.", "Its runs, timed or not, include those on the perfect crystal, and the semilocal search for the defect's structures."]}}